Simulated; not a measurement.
{"material": "amorphous Al₉₄Zr₆ oxynitride with 12% N", "family": "amorphous high-κ oxides", "design": {"base": "Al", "second": "Zr", "second_percent": 6, "third": null, "third_percent": 0, "fourth": null, "fourth_percent": 0, "nitrogen": 12}, "nominal_atomic_percent": {"Al": 38.47, "N": 7.09, "O": 51.98, "Zr": 2.46}, "method": "One cell of this glass, which learned potentials quenched from the melt and DFT then relaxed. One cell's values scatter about the glass's. Springs kept the hot anions from pairing. So fast a quench leaves more disorder than a real glass has, and the composition may really crystallise or unmix. VASP then calculated the cells in r²SCAN+rVV10 at one k-point, without spin. A cell counts as relaxed if no force is over 0.15 eV/Å. A learned potential proposes how the ions follow a strain or a field, and directions in which it slides are pinned. That can leave one cell's modulus a fifth too high. The moduli are Voigt's averages, an upper bound. Neighbours are counted within 1.32 times the cation's usual distance to its three nearest anions, and their means are over the cations. The mean bond length averages each kind of bond's median. The formation energy is from the elements' crystals and molecules, whose runs had their own cutoff and k-meshes, with no correction. The electrons' responses are plain r²SCAN's. The spectrum is of independent electrons on a finer mesh, with the empty bands raised by HSE06's shift. Tauc's line is fitted where α is 30,000 to 200,000 per cm, and no gap is given where it ends well below the cells' lowest transitions. The index is at 633 nm, from ε∞ in a finite field, with that spectrum's dispersion.", "check_against_measurements": {"summary": "Against measurements on dense films and bulk glasses of oxides and oxynitrides, this method's mean error, and its root-mean-square error in a change, were: density 1% low and 5% (45 cases); Young's modulus 18% low and 21% (29 cases); index 1% high and 3% (34 cases); dielectric constant κ 3% low and 37% (76 cases); Tauc gap 13% low and 23% (31 cases, and 1 with no value). Over amorphous materials of all sorts, they were 1% high and 2% for 50 bond lengths, and 1% high and 13% for 53 coordination numbers. No formation energy or thermal conductivity was compared.", "properties": {"density": {"bar": "met", "least_change_taken_as_resolved": "12%"}, "Young's modulus": {"bar": "missed, with an error in a change of 21% (23% among films), against a bar of 11% and 64% for predicting no change", "least_change_taken_as_resolved": "26%"}, "refractive index": {"bar": "missed, with an error in a change of 4.1% among films, against a bar of 3.5% and 19% for predicting no change", "least_change_taken_as_resolved": "7%"}, "dielectric constant κ": {"bar": "missed, with an error in a change of 37% (45% among films), against a bar of 15% and 90% for predicting no change", "least_change_taken_as_resolved": "57%"}, "Tauc gap": {"bar": "missed, with an error in a change of 23%, against a bar of 9% and 39% for predicting no change", "least_change_taken_as_resolved": "26%"}, "mean bond length": {"bar": "missed, with an error in a change of 2.7% among films, against a bar of 2% and 22% for predicting no change", "least_change_taken_as_resolved": "4%"}, "mean coordination number": {"bar": "missed, with an error in a change of 13% (15% among films), against a bar of 10% and 69% for predicting no change", "least_change_taken_as_resolved": "17%"}}}, "atoms_in_the_cell": {"Al": 37, "N": 7, "O": 51, "Zr": 3}, "density_g_per_cm3": 3.305, "youngs_modulus_gpa": 166.601, "mean_coordination": 4.5, "mean_bond_length_angstrom": 1.837, "formation_energy_ev_per_atom": -2.983, "bulk_modulus_gpa": 137.457, "shear_modulus_gpa": 64.176, "failures": [], "structure_from_the_learned_potential": {"cubic_cell_side_angstrom": 10.319, "positions_angstrom": {"Al": [[0.591, 5.091, 0.367], [1.042, 9.309, 10.021], [7.395, 1.001, 2.271], [2.208, 3.098, 2.363], [9.305, 9.491, 1.586], [8.274, 5.883, 0.541], [4.147, 10.312, 6.358], [6.751, 8.35, 7.959], [9.5, 2.384, 6.652], [6.203, 1.191, 9.004], [9.669, 7.176, 8.776], [5.315, 6.891, 10.275], [9.226, 3.561, 2.248], [3.46, 5.033, 5.732], [3.01, 1.372, 9.978], [0.901, 4.621, 7.674], [4.097, 9.212, 9.216], [1.314, 7.2, 6.987], [4.814, 9.963, 3.399], [6.403, 6.224, 5.882], [1.849, 0.48, 2.486], [7.446, 8.339, 4.594], [6.531, 4.472, 8.552], [9.111, 6.529, 3.309], [8.688, 0.178, 8.94], [3.189, 2.761, 7.314], [9.808, 0.245, 4.362], [1.901, 5.843, 3.203], [8.894, 3.143, 9.607], [1.088, 3.042, 4.788], [7.27, 0.444, 6.345], [6.207, 3.076, 6.308], [2.304, 8.704, 4.295], [6.653, 8.391, 1.755], [3.351, 8.163, 1.475], [8.879, 5.299, 6.238], [4.811, 6.866, 3.558]], "N": [[7.106, 4.887, 6.85], [5.954, 8.402, 3.489], [7.126, 10.129, 8.064], [9.907, 6.527, 0.145], [10.158, 6.109, 7.285], [4.632, 0.59, 9.655], [3.015, 7.311, 3.188]], "O": [[8.594, 8.153, 2.786], [3.953, 3.45, 1.672], [2.693, 8.698, 10.236], [0.358, 3.305, 3.138], [7.769, 4.5, 9.811], [4.79, 6.14, 5.204], [9.505, 9.427, 10.04], [1.723, 3.444, 6.596], [0.784, 9.658, 1.453], [5.048, 8.444, 0.98], [5.283, 7.907, 8.811], [1.657, 0.475, 9.141], [6.574, 7.978, 6.21], [9.839, 3.366, 8.146], [2.084, 1.745, 1.152], [9.078, 0.618, 2.804], [1.826, 4.838, 1.645], [9.752, 3.903, 5.581], [1.019, 9.859, 3.86], [1.643, 4.873, 9.307], [6.926, 6.93, 0.762], [1.461, 8.531, 5.883], [3.399, 9.278, 7.568], [2.48, 5.921, 6.885], [5.596, 0.895, 6.06], [0.769, 8.353, 8.358], [0.406, 6.439, 3.763], [2.269, 1.919, 3.689], [3.675, 6.47, 0.612], [4.39, 3.727, 6.515], [8.316, 9.818, 5.162], [9.952, 3.567, 0.613], [7.634, 2.762, 2.115], [3.792, 9.58, 4.828], [3.333, 9.807, 2.389], [8.068, 6.5, 4.837], [0.201, 1.468, 5.443], [7.819, 2.098, 6.25], [7.999, 1.634, 9.738], [5.53, 5.513, 2.688], [6.13, 2.78, 8.19], [5.239, 5.222, 9.463], [7.992, 7.36, 8.539], [2.483, 4.534, 4.283], [5.795, 1.049, 2.967], [8.58, 5.231, 2.247], [2.872, 1.191, 6.644], [6.048, 3.453, 4.589], [3.234, 2.896, 9.057], [9.776, 0.689, 7.64], [7.481, 9.875, 1.254]], "Zr": [[5.754, 3.574, 2.761], [3.468, 4.591, 0.014], [1.357, 10.244, 7.197]]}}, "structure_relaxed_by_dft": {"cubic_cell_side_angstrom": 10.317, "positions_angstrom": {"Al": [[0.595, 5.105, 0.372], [1.041, 9.31, 10.018], [7.397, 1.0, 2.252], [2.2, 3.097, 2.364], [9.305, 9.481, 1.581], [8.269, 5.878, 0.55], [4.148, 10.31, 6.354], [6.746, 8.355, 7.958], [9.505, 2.383, 6.651], [6.195, 1.196, 9.016], [9.671, 7.173, 8.775], [5.308, 6.889, 10.276], [9.224, 3.56, 2.253], [3.475, 5.032, 5.726], [3.006, 1.379, 9.977], [0.904, 4.615, 7.675], [4.094, 9.212, 9.214], [1.325, 7.19, 6.993], [4.809, 9.963, 3.395], [6.409, 6.233, 5.885], [1.849, 0.48, 2.487], [7.449, 8.342, 4.589], [6.53, 4.476, 8.548], [9.111, 6.529, 3.321], [8.686, 0.183, 8.938], [3.185, 2.756, 7.306], [9.807, 0.251, 4.359], [1.899, 5.841, 3.21], [8.895, 3.146, 9.609], [1.09, 3.044, 4.789], [7.269, 0.443, 6.344], [6.21, 3.071, 6.308], [2.299, 8.702, 4.299], [6.653, 8.384, 1.752], [3.344, 8.159, 1.473], [8.881, 5.29, 6.24], [4.809, 6.864, 3.554]], "N": [[7.109, 4.883, 6.846], [5.952, 8.401, 3.488], [7.116, 10.138, 8.069], [9.899, 6.541, 0.155], [10.163, 6.104, 7.287], [4.623, 0.592, 9.651], [3.012, 7.313, 3.19]], "O": [[8.595, 8.153, 2.791], [3.945, 3.448, 1.669], [2.69, 8.692, 10.229], [0.362, 3.301, 3.135], [7.769, 4.504, 9.808], [4.8, 6.135, 5.199], [9.51, 9.441, 10.036], [1.714, 3.437, 6.593], [0.787, 9.653, 1.455], [5.043, 8.431, 0.99], [5.28, 7.909, 8.814], [1.658, 0.476, 9.141], [6.57, 7.991, 6.207], [9.835, 3.365, 8.145], [2.076, 1.745, 1.153], [9.075, 0.616, 2.799], [1.826, 4.843, 1.653], [9.749, 3.898, 5.575], [1.016, 9.858, 3.86], [1.64, 4.877, 9.308], [6.923, 6.928, 0.757], [1.455, 8.519, 5.882], [3.403, 9.271, 7.564], [2.496, 5.917, 6.88], [5.595, 0.9, 6.055], [0.774, 8.348, 8.359], [0.408, 6.436, 3.782], [2.273, 1.916, 3.691], [3.669, 6.467, 0.612], [4.391, 3.72, 6.509], [8.325, 9.815, 5.168], [9.949, 3.585, 0.616], [7.636, 2.76, 2.107], [3.789, 9.577, 4.826], [3.33, 9.805, 2.385], [8.061, 6.507, 4.84], [0.199, 1.473, 5.436], [7.821, 2.097, 6.258], [8.002, 1.637, 9.746], [5.521, 5.507, 2.684], [6.131, 2.781, 8.194], [5.234, 5.222, 9.459], [8.001, 7.378, 8.524], [2.484, 4.532, 4.286], [5.799, 1.041, 2.955], [8.577, 5.232, 2.257], [2.868, 1.185, 6.641], [6.059, 3.44, 4.586], [3.223, 2.895, 9.048], [9.775, 0.69, 7.636], [7.483, 9.863, 1.247]], "Zr": [[5.753, 3.564, 2.76], [3.465, 4.591, 0.009], [1.355, 10.238, 7.195]]}}, "run_times": ["melt and quench on the learned potential PET-MAD-S 1.6 (with VASP's single points, to correct its pressure), 6 runs (98 to 100 atoms): 6,352 to 6,648 s each on 4 vCPUs (AMD EPYC).", "r²SCAN+rVV10 relaxation in VASP, 6 runs (98 to 100 atoms): 153 to 308 s each on 16 vCPUs (AMD EPYC, Intel Xeon).", "r²SCAN response to a field in VASP, 4 runs (98 to 100 atoms): 537 to 1,121 s each on 16 vCPUs (AMD EPYC, Intel Xeon).", "r²SCAN+rVV10 force constants in VASP, 4 runs (98 to 100 atoms): 381 to 524 s each on 16 vCPUs (AMD EPYC, Intel Xeon).", "r²SCAN+rVV10 elastic constants in VASP, 6 runs (98 to 100 atoms): 475 to 875 s each on 16 vCPUs (AMD EPYC, Intel Xeon).", "HSE06 levels in VASP, 4 runs (98 to 100 atoms): 83 to 284 s each on 16 vCPUs (AMD EPYC, Intel Xeon).", "r²SCAN optical spectrum in VASP, 4 runs (98 to 100 atoms): 227 to 573 s each on 16 vCPUs (AMD EPYC, Intel Xeon)."]}